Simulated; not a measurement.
{"molecule": "YCl2Br", "what": "The cross section and rate for the ionisation of bromodichloroyttrium by electrons, with its polarisability, in the gas", "formula": "BrCl2Y", "about": "Each species is calculated as one molecule in vacuum, in its lowest form found. Molecules are chosen to fill series, and some have never been made.", "series": ["The ions of MCl2Br, in the gas", "The ions of YCl2X, in the gas", "The ions of YCl₃₋ₙBrₙ, in the gas"], "method": {"structure": "The lowest form found of the neutral, a singlet, from starts that the learned potential OrbMol-v2 proposed. It was relaxed in ωB97X-D3(BJ), in PySCF.", "cross_section": "The binary-encounter-Bethe (BEB) model of Kim and Rudd (Phys. Rev. A 50, 3954), a formula with no fitted constant, on the binding and kinetic energies of Hartree–Fock orbitals from PySCF 2.15.1. Those are in def2-TZVP. The level with the largest share (94%) of the orbital that ωB97X-D3(BJ)'s ion lacks is moved to ωB97M-V's vertical ionisation energy, as is any that lies above that, and the others keep Hartree–Fock's energies, which are often too deep. The rates depend strongly on those levels, so they're rougher than the peak. It's the total over all the ions that a collision gives, but leaves out excitation followed by autoionisation. Orbitals of like energies are listed together. Atoms beyond Ne have that basis uncontracted, and SBKJC core potentials, after Huo and Kim (Chem. Phys. Lett. 319, 576). Ionisation from those cores is left out.", "on_G₀W₀'s_levels": "The same sum, on ωB97X-D3(BJ)'s orbitals in that basis, with their binding energies from PySCF's G₀W₀ (density-fitted, by analytic continuation), and with no level moved. Each estimates a band of the photoelectron spectrum, without spin–orbit coupling, though beyond about 20 eV a real band often breaks up into satellites. Levels that DFT puts deeper than 40 eV only keep DFT's energies, and are marked so. A level's make-up is Löwdin's, in the free atoms' orbitals.", "dipole_and_polarisability": "ωB97M-V without its VV10 term, in PySCF, with all electrons in x2c-TZVPPall and diffuse functions. The polarisability is the electronic part alone, from the dipole in small static fields."}, "checks_against_measurements": ["On 1 measured peak cross section of a transition metal's compound, BEB on Hartree–Fock's levels is off by 0.30 Å² (2.0%), but that is too few to judge. BEB on G₀W₀'s levels is off by 9.7%.", "The rates, and the cross sections away from the peak, aren't checked.", "On 23 measured first photoelectron bands of transition metals' compounds (mostly closed shells), G₀W₀ is off by a mean of 0.25 eV (2.6%) and at most 0.7 eV, which passes the limit of 5% that was set beforehand. Their deeper levels aren't checked.", "On 16 measured polarisabilities (of hydrides, halides, three metallocenes and OsO4), ωB97M-V is off by a mean of 0.31 Å³ (3.6%), which passes the limit of 6% that was set beforehand, as do its trends. It had no case like this one, so this counts as unchecked."], "vertical_ionisation_energy_eV": {"ωB97M-V": 10.89, "PBE0-D3(BJ)": 10.58, "r²SCAN-D4": 10.33, "B2GP-PLYP-D3(BJ)": 10.9, "CCSD(T)": 10.97}, "Hartree–Fock_orbitals_[binding_eV,kinetic_eV,electrons]": [[11.5, 17.7, 2, "moved to the ionisation energy"], [11.6, 16.9, 2], [12.2, 21.2, 2], [12.6, 22.2, 4], [12.9, 21.3, 4], [13.4, 24.9, 2], [13.8, 23.3, 2], [27.4, 14.5, 2], [28.7, 16.1, 4], [37.8, 35.5, 6], [62.9, 24.4, 2]], "BEB_cross_section_Å²": {"12 eV": 0.207, "15 eV": 2.3, "20 eV": 6.05, "30 eV": 10.3, "50 eV": 13.5, "70 eV": 13.9, "100 eV": 13.2, "200 eV": 10.1, "500 eV": 5.79, "1000 eV": 3.47}, "its_peak": {"eV": 67, "Å²": 13.9}, "BEB_rate_coefficient_for_Maxwellian_electrons_m³_per_s": {"kT = 2 eV": {"value": 2.9e-16, "with_the_methods'_highest_and_lowest_ionisation_energies": [2.9e-16, 3.3e-16]}, "kT = 3 eV": {"value": 2.8e-15, "with_the_methods'_highest_and_lowest_ionisation_energies": [2.8e-15, 3.1e-15]}, "kT = 5 eV": {"value": 2e-14, "with_the_methods'_highest_and_lowest_ionisation_energies": [2e-14, 2.1e-14]}, "kT = 10 eV": {"value": 1e-13, "with_the_methods'_highest_and_lowest_ionisation_energies": [1e-13, 1.1e-13]}}, "on_G₀W₀'s_levels": {"G₀W₀_levels_[binding_eV,kinetic_eV,electrons,make-up]": [[11.1, 17.7, 4, "88% Br 4p"], [11.6, 21.8, 2, "59% Br 4p, 37% Cl 3p"], [11.9, 22.4, 4, "93% Cl 3p"], [12.2, 21.5, 4, "74% Cl 3p"], [12.6, 24.9, 2, "82% Cl 3p"], [13.0, 23.3, 2, "82% Cl 3p"], [23.3, 14.8, 2, "87% Br 4s"], [24.2, 15.9, 4, "87% Cl 3s"], [34.3, 35.6, 6, "97% Y 4p"], [55.8, 24.5, 2, "99% Y 4s", "DFT's"]], "BEB_cross_section_Å²": {"12 eV": 0.323, "15 eV": 3.07, "20 eV": 7.06, "30 eV": 11.7, "50 eV": 15.1, "70 eV": 15.4, "100 eV": 14.6, "200 eV": 11.1, "500 eV": 6.28, "1000 eV": 3.75}, "its_peak": {"eV": 65, "Å²": 15.5}, "BEB_rate_coefficient_for_Maxwellian_electrons_m³_per_s": {"kT = 2 eV": 3.9e-16, "kT = 3 eV": 3.6e-15, "kT = 5 eV": 2.4e-14, "kT = 10 eV": 1.2e-13}, "agreement": "Its first level, at 10.99 eV, is within 1% of ωB97M-V's vertical ionisation energy without its spin–orbit shift. Its peak is 11% above that on Hartree–Fock's levels, and its rate at kT = 3 eV is 26% above theirs."}, "in_ωB97M-V": {"dipole_moment_D": 0.06, "mean_polarisability_Å³": 12.9}, "atoms_in_ωB97X-D3(BJ)_Å": "Y 0.000 0.000 0.000; Cl -1.605 -1.040 -1.497; Cl 2.331 -0.671 -0.117; Br -0.758 1.809 1.676", "run_times": ["ωB97X-D3(BJ) relaxations of a neutral species, with its vibrations, and its single points in four functionals and with spin–orbit coupling, and its ions at that structure, its Hartree–Fock orbitals and its dipole in small fields, in PySCF (4 atoms): 496 s on 4 vCPUs (AMD EPYC).", "ωB97X-D3(BJ) single points of a neutral and its cation, with the neutral's Hartree–Fock orbitals and G0W0 levels, in PySCF (4 atoms): 71 s on 4 vCPUs (Intel Xeon)."]}